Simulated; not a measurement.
{"formula": "ScMn2B6", "space_group": "Immm", "property": "relaxed structure and formation energy", "method": {"name": "r²SCAN", "program": "dft", "known_error": "On magnetic metals in our tests, it missed measured formation enthalpies by 0.08 eV per atom and volumes by 2% on average. Its competing phases and elements may have used any of our builds. Put on one zero, their energies agreed within 0.13 meV per atom in nine of ten, but about one magnetic run in fifty ended in another state."}, "notes": ["A learned potential took the relaxation's first steps, and DFT finished it. No distortion of lower symmetry was looked for, except any that an order of spins or orbitals brings, so the crystal may be unstable against one.", "The hull is built from a list of measured and predicted phases of these elements, in the same method. Most of those were relaxed by a learned potential and then loosely by DFT, which in a few left the potential's cell as it was.", "In our tests the cohesive energies of 22 transition metals missed by 0.4 eV per atom on average, and a compound carries its elements' errors in proportion.", "The states at the Fermi level are averaged over about 0.1 eV.", "A label such as B1 counts that element's sites, in the structure's order.", "The formation energy is relative to hcp Sc (ferromagnetic in r²SCAN, unlike the real metal; the moments lower that metal by about 40 meV per Sc atom), antiferromagnetic δ-Mn (lower in r²SCAN than its usual form) and α-rhombohedral B.", "Our list of phases has no other structure of this formula, so none was compared.", "r²SCAN can give a metal moments that are too large, or that the real one lacks, and can choose the wrong order."], "structure": {"cell": {"a": 3.039, "b": 6.264, "c": 8.237}, "sites": [["Sc", "2a", 0, 0, 0], ["Mn", "4j", 0.5, 0, 0.3461], ["B", "4h", 0, 0.1485, 0.5], ["B", "8l", 0, 0.2396, 0.3047]], "relaxed_in": "r²SCAN", "before_relaxation": {"source": "a calculated one from the Alexandria database", "space_group": "Immm", "cell": {"a": 3.026, "b": 6.151, "c": 8.299}, "sites": [["Sc", "2a", 0, 0, 0], ["Mn", "4j", 0.5, 0, 0.3475], ["B", "4h", 0, 0.1491, 0.5], ["B", "8l", 0, 0.2439, 0.3062]]}}, "values": {"formation_energy_eV_per_atom": -0.52, "energy_above_hull_meV_per_atom": 66, "cohesive_energy_eV_per_atom": 5.81, "band_gap_eV": 0.0, "states_at_fermi_level_per_eV_per_atom": 0.21, "unenhanced_sommerfeld_coefficient_mJ_per_K2_per_mol_of_atoms": 0.5, "density_g_per_cm3": 4.65, "volume_Å3_per_atom": 8.71, "magnetic_order": "antiferromagnetic", "kind_of_order_is_decided_in_this_method": true, "net_moment_μB_per_formula_unit": 0.0, "dimensions_of_bonding": 3, "is_polar": false, "nearest_neighbours_Å": {"B–B": 1.71, "Mn–B": 2.05, "Sc–B": 2.68}, "neighbours": {"Sc": "16 B (4 at 2.68, 8 at 2.75 and 4 at 2.92 Å), 2 Sc at 3.04 Å and 8 Mn (4 at 3.23 and 4 at 3.38 Å)", "Mn": "10 B (2 at 2.05, 4 at 2.16 and 4 at 2.19 Å), 3 Mn (1 at 2.54 and 2 at 3.04 Å) and 4 Sc (2 at 3.23 and 2 at 3.38 Å)", "B1": "3 B (2 at 1.71 and 1 at 1.86 Å), 4 Mn at 2.19 Å and 2 Sc at 2.68 Å", "B2": "3 B (1 at 1.71 and 2 at 1.77 Å), 3 Mn (1 at 2.05 and 2 at 2.16 Å) and 3 Sc (2 at 2.75 and 1 at 2.92 Å)"}, "lowest_mixture_of_other_formulas": [{"formula": "ScMnB4", "space_group": "Pbam", "share_of_atoms": 0.667, "formation_energy_eV_per_atom": -0.71, "structure_is_by_analogy": true}, {"formula": "MnB4", "space_group": "Pnnm", "share_of_atoms": 0.185, "formation_energy_eV_per_atom": -0.236, "structure_is_from": "the Materials Project"}, {"formula": "MnB", "space_group": "Pnma", "share_of_atoms": 0.148, "formation_energy_eV_per_atom": -0.468, "structure_is_from": "the Materials Project"}], "energy_above_that_mixture_meV_per_atom": 66}, "notes_on_the_results": {"notes": ["Its electrons could fill whole bands, but these overlap the next by at least 0.73 eV."]}, "run_times": {"relaxation_and_ground_state": ["The learned potential PET-OMat, first guess at the structure, which DFT may not use (9 atoms): 9 s on 4 vCPUs (AMD EPYC).", "r²SCAN single point, 7 runs (9 atoms): from 8 s (135 k-points, spin-polarised) to 19 s (576 k-points, spin-polarised, light settings) on 4 vCPUs (Intel Xeon), summing to 91 s.", "r²SCAN single point, 14 runs (spin-polarised): from 7 s (9 atoms, 1,152 k-points) to 16 s (18 atoms, 288 k-points, light settings) on 16 vCPUs (AMD EPYC), summing to 2.6 min.", "r²SCAN relaxation, 4 runs (spin-polarised): from 13 s (18 atoms, 240 k-points, 7 steps) to 24 s (18 atoms, 294 k-points, 7 steps) on 16 vCPUs (AMD EPYC), summing to 68 s.", "r²SCAN single point with band energies (18 atoms, 512 k-points, bands at 260 k-points, spin-polarised): 20 s on 16 vCPUs (AMD EPYC).", "Together these used 71 vCPU-minutes."]}}